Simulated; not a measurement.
{"formula": "Mg2In7", "space_group": "P-31m", "property": "optical response and colour of a metal", "method": {"name": "r²SCAN", "program": "dft", "known_error": "In our tests on 21 metals, its reflectance near 633 nm missed the measured one by 4 percentage points in the median, but by 19 to 28 in copper, TiN and AuAl₂, and in an earlier test by 38 in VN."}, "notes": ["The spectrum is that of independent particles, without local fields or spin–orbit coupling. The free electrons' damping isn't calculated, but taken as 0.1 eV. The transitions between bands are smeared by 0.1 eV, and their lifetimes, which would smooth peaks and dips, are left out.", "A reflectance is a flat surface's at normal incidence, and the colour is that of its mirror reflection in daylight. They and ε are means over polarisations. The film is free-standing and has that mean ε, and the sunlight is AM1.5G. The sphere is far smaller than the wavelength, and a value for a range is a mean over photon energy.", "The lowest plasmon is taken as the first energy at which ε₁ rises through zero with an ε₂ under 2, or under 5 if that zero is sharp. The strongest peak of energy loss can lie far higher. Over 8 eV ε₁ often grazes zero, so the plasmon can be many eV wide, and another zero could have counted. Its energy hasn't been tested against measurement."], "values": {"unscreened_plasma_energy_of_free_electrons_eV": 7.75, "least_unscreened_plasma_energy_over_polarisations_eV": 7.16, "polarisation_of_plasmon_and_onset": "across c", "lowest_plasmon_eV": 11.14, "interband_onset_eV": null, "reflectance_percent": {"450 nm": 89, "550 nm": 88, "633 nm": 87, "650 nm": 87}, "permittivity_at_633_nm": {"ε1": -40, "ε2": 20}, "interband_ε2": {"0.5 eV": 161, "0.75 eV": 128, "1 eV": 77, "1.25 eV": 48, "1.5 eV": 36, "2 eV": 18, "3 eV": 4.7, "5 eV": 0.95}, "plasmonic_quality_−ε1/ε2_at_633_nm": 2.0, "colour_CIELAB": {"L*": 95, "a*": 0, "b*": -1, "C*": 1}, "sunlight_absorbed_by_an_opaque_piece_percent": 12, "daylight_through_a_10_nm_film_percent": 13, "width_of_hyperbolic_range_eV": 0.0, "absorption_of_a_small_sphere_in_water_um2_per_um3": {"400 to 700 nm": 4.0, "700 to 1350 nm": 1.2}, "mean_interband_ε2_from_800_to_2500_nm": 85}, "structure": {"cell": {"a": 5.939, "c": 7.353}, "sites": [["Mg", "2c", "1/3", "2/3", 0], ["In", "1a", 0, 0, 0], ["In", "6k", 0.3401, 0, 0.3308]], "relaxed_in": "r²SCAN", "starting_structure": "a calculated one from the Alexandria database"}, "ground_state": {"method": "r²SCAN", "program": "dft", "energy_above_hull_meV_per_atom": 33, "magnetic_order": "none"}, "notes_on_the_results": {"notes": ["The free electrons' plasma energy is 7.75 eV (8.0 across c and 7.2 along c). The plasmon is given for light polarised across c, where the crystal conducts best. With the transitions between bands, the lowest plasmon lies at 11.14 eV, where that polarisation's ε₁ rises through zero and ε₂, with the free electrons' part, is 0.09.", "For light polarised across c, the ε₂ of the transitions between bands is already over 1 at 0.3 eV, the lowest energy that is looked at, so no onset is given. A clear window, in which it stays under 1 just above the plasmon, is looked for only where the plasmon lies under 5 eV.", "The absorption of a small sphere of it in water has no strong, clear peak between 0.5 and 5 eV, but rises to 87 μm² per μm³ by 5 eV. The sphere's plasmon needs ε₁ near −3.5 and a small ε₂."]}, "run_times": {"this_property": ["r²SCAN single point with independent-particle optics (9 atoms, 294 k-points, 147-point k-mesh for the optics, 122 bands, k·p interpolation between the k-points): 2.0 min on 4 vCPUs (AMD EPYC)."]}}